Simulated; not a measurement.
{"formula": "Ca3MgZn8", "space_group": "R3m", "property": "optical response and colour of a metal", "method": {"name": "r²SCAN", "program": "dft", "known_error": "In our tests on 21 metals, its reflectance near 633 nm missed the measured one by 4 percentage points in the median, but by 19 to 28 in copper, TiN and AuAl₂, and in an earlier test by 38 in VN."}, "notes": ["The spectrum is that of independent particles, without local fields or spin–orbit coupling. The free electrons' damping isn't calculated, but taken as 0.1 eV. The transitions between bands are smeared by 0.1 eV, and their lifetimes, which would smooth peaks and dips, are left out.", "A reflectance is a flat surface's at normal incidence, and the colour is that of its mirror reflection in daylight. They and ε are means over polarisations. The film is free-standing and has that mean ε, and the sunlight is AM1.5G. The sphere is far smaller than the wavelength, and a value for a range is a mean over photon energy. The dip is the lowest clear local minimum from 390 to 750 nm, and its place is only rough.", "The lowest plasmon is taken as the first energy at which ε₁ rises through zero with an ε₂ under 2, or under 5 if that zero is sharp. The strongest peak of energy loss can lie far higher. Over 8 eV ε₁ often grazes zero, so the plasmon can be many eV wide, and another zero could have counted. Its energy hasn't been tested against measurement."], "structure": {"cell": {"a": 5.421, "c": 26.524}, "sites": [["Ca", "3a", 0, 0, 0], ["Ca", "3a", 0, 0, 0.1253], ["Ca", "3a", 0, 0, 0.5031], ["Mg", "3a", 0, 0, 0.6282], ["Zn", "3a", 0, 0, 0.3135], ["Zn", "3a", 0, 0, 0.8144], ["Zn", "9b", 0.166, 0.834, 0.8977], ["Zn", "9b", 0.1672, 0.8328, 0.3958]], "relaxed_in": "r²SCAN", "starting_structure": "a calculated one from the Alexandria database"}, "values": {"unscreened_plasma_energy_of_free_electrons_eV": 5.12, "polarisation_of_plasmon_and_onset": "none, as they are those of the mean ε", "lowest_plasmon_eV": 11.64, "interband_onset_eV": null, "reflectance_percent": {"450 nm": 76, "550 nm": 72, "633 nm": 76, "650 nm": 76}, "permittivity_at_633_nm": {"ε1": -19, "ε2": 18}, "dip_in_reflectance": {"wavelength_nm": 550, "reflectance_percent": 72}, "interband_ε2": {"0.5 eV": 136, "0.75 eV": 55, "1 eV": 39, "1.25 eV": 32, "1.5 eV": 30, "2 eV": 17, "3 eV": 5.5, "5 eV": 4.2}, "plasmonic_quality_−ε1/ε2_at_633_nm": 1.1, "colour_CIELAB": {"L*": 89, "a*": 1, "b*": -2, "C*": 2}, "sunlight_absorbed_by_an_opaque_piece_percent": 23, "daylight_through_a_10_nm_film_percent": 23, "width_of_hyperbolic_range_eV": 0.0, "absorption_of_a_small_sphere_in_water_um2_per_um3": {"400 to 700 nm": 14, "700 to 1350 nm": 3.2}, "mean_interband_ε2_from_800_to_2500_nm": 49}, "ground_state": {"method": "r²SCAN", "program": "dft", "energy_above_hull_meV_per_atom": 40, "magnetic_order": "none"}, "notes_on_the_results": {"notes": ["The free electrons' plasma energy is 5.12 eV (5.1 across c and 5.2 along c). With the transitions between bands, the lowest plasmon lies at 11.64 eV, where the mean ε₁ rises through zero and ε₂, with the free electrons' part, is 0.48.", "Up to 8 eV, the mean ε₂ of the transitions between bands has a local peak of 5.0 at 4.5 eV. It is already over 1 at 0.3 eV, the lowest energy that is looked at, so no onset is given. A clear window, in which it stays under 1 just above the plasmon, is looked for only where the plasmon lies under 5 eV.", "The absorption of a small sphere of it in water has no strong, clear peak between 0.5 and 5 eV, but rises to 123 μm² per μm³ by 5 eV. The sphere's plasmon needs ε₁ near −3.5 and a small ε₂."]}, "run_times": {"this_property": ["r²SCAN single point with independent-particle optics (12 atoms, 256 k-points, 154 bands, k·p interpolation between the k-points): 2.0 min on 4 vCPUs (AMD EPYC)."]}}